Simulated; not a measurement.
{"formula": "CdIn6Br8", "space_group": "R-3", "property": "band gap", "method": {"name": "HSE06, without phonons or spin–orbit coupling, but for the values that name the coupling", "program": "dft", "known_error": "In our tests on 31 oxides and halides of Zn, Cd, Ga, In, Ge, Sn or Sb, HSE06's gap was nearly always narrower than the measured one, by 0.55 eV on average."}, "notes": ["HSE06's band edges were sought on its k-mesh, at points where the ground state's bands lie at or near their edges, and where its own levels pointed to a narrower gap. So a place that symmetry doesn't fix is usually taken from those bands, and is only rough.", "Coordinates of k are in the reciprocal axes of the conventional cell."], "caution": "The crystal's structure or ground state is in some doubt; see the notes after the results.", "structure": {"cell": {"a": 9.751, "c": 18.349}, "sites": [["Cd", "3a", 0, 0, 0], ["In", "18f", 0.0145, 0.397, 0.9208], ["Br", "6c", 0, 0, 0.3006], ["Br", "18f", -0.0148, 0.2264, 0.0851]], "relaxed_in": "r²SCAN+rVV10", "starting_structure": "a calculated one from the Alexandria database"}, "values": {"band_gap_eV": 2.8, "gap_type": "indirect", "valence_top_at": "near k = (0.33, 0.15, 0.87)", "conduction_bottom_at": "zone-boundary point k = (0, 0, 1.5)", "least_direct_gap_eV": 2.9, "least_direct_gap_at": "zone-boundary point k = (0.5, 0, 0.5)", "band_gap_with_spin_orbit_eV": 2.78}, "ground_state": {"method": "r²SCAN+rVV10", "program": "dft", "energy_above_hull_meV_per_atom": 45, "band_gap_eV": 2.38, "magnetic_order": "none"}, "notes_on_the_results": {"notes": ["The gap with spin–orbit coupling is HSE06's, less the 0.02 eV that the coupling takes from the gap in r²SCAN on this structure.", "The remaining notes are on the crystal's structure and ground state.", "The crystal's relaxation moved far from the starting structure."]}, "run_times": {"this_property": ["HSE06 single point with band energies (15 atoms, 3×3×3 k-mesh, bands at 7 k-points): 41 s on 16 vCPUs (Intel Xeon).", "r²SCAN single point, 2 runs (15 atoms): 11 s (3×3×3 k-mesh) and 11 s (80 k-points) on 4 vCPUs.", "r²SCAN single point with band energies, 3 runs (15 atoms, 3×3×3 k-mesh): from 11 s (bands at 44 k-points) to 12 s (bands at 45 k-points) on 16 vCPUs (Intel Xeon), summing to 35 s.", "r²SCAN+SOC single point with band energies (15 atoms, 3×3×3 k-mesh, with a search for the band edges over many further k-points): 36 s on 16 vCPUs (AMD EPYC).", "Together these used 31 vCPU-minutes.", "Of these, the runs added for a study of the band edges with spin–orbit coupling (methods run: r²SCAN, r²SCAN+SOC) used 20 vCPU-minutes.", "A calculation may also rest on runs that weren't added for it."]}}